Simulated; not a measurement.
{"film": "amorphous WO₃", "guest": "Rb", "charge": "+1", "method": "Plane-wave PAW DFT in our DFT code, at Γ, in fixed periodic cells with one added atom of the guest. Many starts were proposed by a learned potential, and r²SCAN found every structure here, with a cutoff of 330 eV, coarse grids and a held total spin. Energies are single points at those structures, with a free spin and the program's search for lower electronic states, in r²SCAN, r²SCAN+rVV10 and PBEsol at 570 eV, and in HSE06 and DD-PBE0 at 510 eV. (The cutoffs are smooth, and the program's warnings quote their upper ends, 10% higher.) Another method may prefer another site, spin or path than r²SCAN's. DD-PBE0 is PBE0 with 1/ε∞ of exact exchange, here 0.29. A full shell with a wide gap was tested for a magnetic state only in r²SCAN. There is no spin–orbit coupling, and no thermal or zero-point term. A cell's highest filled and lowest empty Kohn–Sham levels are given where they lie at the guest, shifted for its images, which can put them outside the gap.", "cells": "The film is modelled by 6 periodic cells, with no surface, which were chosen from 7 for a low energy and a wide gap. First the learned potential PET-MAD-S 1.6 quenched them from the melt at a median rate of about 70 K/ps, with springs to keep hot anions from pairing. r²SCAN, in an earlier build of our DFT code, then aged each by keeping whichever of over 100 local disturbances lowered it, and r²SCAN+rVV10 relaxed it to zero stress. The cells that are wide enough to use are open ones, with large voids and many terminal O. This record uses 2 of them.", "check_against_measurements": "This film and charge haven't been checked. In the method's main check, which it missed, singly charged ions' barriers in SiO₂ and As₂Se₃ were about a quarter too low. Six looser comparisons were from 56% too low to 31% too high, and four disputed or doubtful measurements were missed by factors of 2 to 9.", "known_errors": "Cells' barriers scatter by a median 21% of their mean. A missed chain leaves a barrier too high, and a missed site too low. Searched twice as hard from another seed, 11 barriers under 2.8 eV moved by a mean of 7% (37% at worst). Higher ones are usually too high: 11 moved by a mean of 12% (39% at worst), mostly downwards. The RPA, at r²SCAN's structures, differed from 113 full shells' barriers by a mean of 4%, and VASP's r²SCAN from 14 barriers by 1%. In cells four times as large, 9 barriers at charge +1 moved by a mean of 1.4%, and 3 other saddles weren't found again. Real films have rarer and deeper traps, and other defects, than a few small cells do.", "film_alone": {"atoms_in_a_cell": {"O": 81, "W": 27}, "density_g_per_cm3": 5.0, "gap_at_Γ_eV": {"r²SCAN": 2.71, "r²SCAN+rVV10": 2.71, "PBEsol": 2.35, "HSE06": 3.7, "DD-PBE0": 4.81}}, "definitions": "A cell's barrier is the highest top on the lowest chain of hops found that takes the guest from its lowest site to a site at least 10 Å away, and counts from the lowest site. The search, in r²SCAN, pulled the guest from the low sites in many directions, ran elastic bands between some of them, converged the saddles that mattered, and relaxed to both sides of each. The other methods were run only at the first site and r²SCAN's one or two highest tops, so they can miss their own highest. It's that atom's own barrier, with no field and no other defect. The charge is the whole cell's, and the barrier has no correction for its images. The film's strain energy is that of its atoms as they stand, with the guest taken away, over the untouched film. Its lasting change compares the last site with the first, each emptied and relaxed. Two of the film's atoms count as bonded up to 0.33 Å over their covalent radii's sum, unless both are Si, Ge, B or P and they share two or more N, O or C neighbours. A bond is listed as broken or made only if their distance also changes by over 0.5 Å, and a metal's contacts with metals, Si or Ge aren't listed.", "this_charge's_mean_energy_over_the_stablest_at_mid-gap_eV": {"r²SCAN": 0.0, "HSE06": 0.0}, "mean_barrier_eV": {"r²SCAN": 0.63, "r²SCAN+rVV10": 0.62, "PBEsol": 0.61, "HSE06": 0.67, "DD-PBE0": 0.67}, "methods_spread_percent_of_r²SCAN's": 10, "methods_agree_on_the_cells'_order": true, "rates": {"about": "log₁₀ of the rate a second of such a move, from each method's mean barrier, with an assumed prefactor of 10¹³ a second, no field, and the film and the charge unchanged. An error of 0.2 eV is 1.5 powers of ten at 400 °C.", "100 °C": {"r²SCAN": 4.5, "r²SCAN+rVV10": 4.6, "PBEsol": 4.8, "HSE06": 4.0, "DD-PBE0": 4.0, "r²SCAN's_slowest_and_fastest_cells": [2.5, 6.4]}, "400 °C": {"r²SCAN": 8.3, "r²SCAN+rVV10": 8.4, "PBEsol": 8.4, "HSE06": 8.0, "DD-PBE0": 8.0, "r²SCAN's_slowest_and_fastest_cells": [7.2, 9.3]}}, "by_cell": {"cell 1": {"search": "142 pulls and 5 bands met 23 sites and 5 converged saddles, in 4,214 force calls, of which the last 3,626 gained little or nothing.", "barrier_eV": {"r²SCAN": 0.77, "r²SCAN+rVV10": 0.75, "PBEsol": 0.74, "HSE06": 0.83, "DD-PBE0": 0.83}, "r²SCAN": {"lowest_site": {"film's_bonds_changed": "none", "neighbours_Å": "O 2.81, O 3.09, O 3.10, O 3.22, O 3.39", "guest's_Bader_charge_e": 0.95, "cell's_moment_μB": 0, "film's_strain_energy_eV": 0.15, "atoms_within_3.6_Å_of_the_guest_xyz": "O -1.66 1.12 1.97; O -2.82 0.97 -0.81; O -1.01 -2.87 -0.59; O 2.83 1.47 0.49; O 0.91 1.95 -2.63"}, "highest_top": {"distance_from_the_lowest_site_Å": 7.1, "film's_bonds_changed_since_then": "none", "neighbours_Å": "O 2.88, O 2.93, O 3.10, O 3.29", "guest's_Bader_charge_e": 0.95, "cell's_moment_μB": 0, "film's_strain_energy_eV": 0.16, "atoms_within_3.6_Å_of_the_guest_xyz": "O 1.88 -1.77 -1.28; O 1.45 1.56 -2.02; O 0.11 3.10 -0.05; O 3.19 0.80 -0.03; O 1.92 2.34 1.95"}, "hops": [{"top_eV": 0.77, "neighbours_at_the_top_Å": "O 2.88, O 2.93, O 3.10, O 3.29", "next_site_eV": 0.34, "neighbours_there_Å": "O 2.89, O 2.89, O 2.91, O 2.99, O 3.45", "guest_moves_Å": 11.0, "film's_largest_move_Å": 0.2, "lesser_sites_passed": 1}], "film's_bonds_changed_at_the_end": "none", "lasting_change_in_the_film_eV": 0.0}}, "cell 2": {"search": "133 pulls and 7 bands met 22 sites and 10 converged saddles, in 5,195 force calls, of which the last 3,633 gained little or nothing.", "barrier_eV": {"r²SCAN": 0.49, "r²SCAN+rVV10": 0.49, "PBEsol": 0.48, "HSE06": 0.5, "DD-PBE0": 0.5}, "r²SCAN": {"lowest_site": {"film's_bonds_changed": {"broken": {"W–O": 1}}, "neighbours_Å": "O 2.90, O 2.90, O 2.98, O 3.10", "guest's_Bader_charge_e": 0.95, "cell's_moment_μB": 0, "film's_strain_energy_eV": 0.14, "atoms_within_3.6_Å_of_the_guest_xyz": "O 2.11 1.82 0.80; O -0.96 -2.68 0.54; O 1.52 -2.08 1.50; O 2.27 0.15 -2.11"}, "highest_top": {"distance_from_the_lowest_site_Å": 8.9, "film's_bonds_changed_since_then": "none", "neighbours_Å": "O 2.92, O 2.98", "guest's_Bader_charge_e": 0.96, "cell's_moment_μB": 0, "film's_strain_energy_eV": 0.18, "atoms_within_3.6_Å_of_the_guest_xyz": "O -1.34 -2.60 -0.13; O -0.41 -0.12 -2.95"}, "hops": [{"top_eV": 0.42, "neighbours_at_the_top_Å": "O 2.92, O 3.08, O 3.28, O 3.28, O 3.46", "next_site_eV": 0.24, "neighbours_there_Å": "O 2.86, O 2.99, O 2.99, O 3.14, O 3.23", "guest_moves_Å": 4.9, "film's_largest_move_Å": 0.2}, {"top_eV": 0.48, "neighbours_at_the_top_Å": "O 2.70, O 2.91, O 2.95", "next_site_eV": 0.18, "neighbours_there_Å": "O 2.87, O 2.89, O 2.94, O 3.00, O 3.08, O 3.14, O 3.44", "guest_moves_Å": 4.1, "film's_largest_move_Å": 0.4}, {"top_eV": 0.49, "neighbours_at_the_top_Å": "O 2.92, O 2.98", "next_site_eV": 0.33, "neighbours_there_Å": "O 2.93, O 2.95, O 3.01", "guest_moves_Å": 6.8, "film's_largest_move_Å": 0.8, "lesser_sites_passed": 1}], "film's_bonds_changed_at_the_end": "none", "lasting_change_in_the_film_eV": 0.0}}}, "run_times": ["further relaxations at one charge, in r²SCAN at the searches' cutoff, in our DFT code, 2 runs (109 atoms): 100 to 103 s each on one H100.", "a stretch of the search for hops, in r²SCAN at the searches' cutoff, in our DFT code, 2 runs (109 atoms): 519 to 614 s each on one H100.", "single points in r²SCAN, with the search for lower states, in our DFT code, 4 runs (108 to 109 atoms): 220 to 726 s each on 8 vCPUs (AMD EPYC 9755).", "single points in r²SCAN, then r²SCAN+rVV10, then PBEsol, with the search for lower states, in our DFT code, 5 runs (109 atoms): 205 to 398 s each on 8 vCPUs (AMD EPYC 9755).", "single points in HSE06, then DD-PBE0, with the search for lower states, in our DFT code, 5 runs (109 atoms): 18 to 26 s each on one H100.", "relaxations of the film with the guest taken out, in r²SCAN at the searches' cutoff, in our DFT code, 2 runs (108 atoms): 290 to 321 s each on 4 vCPUs (AMD EPYC 9755)."]}